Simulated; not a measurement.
{"formula": "CdC10N2H8I2", "space_group": "Cmmm", "property": "Bader charges", "method": {"name": "r²SCAN+rVV10, with Bader's analysis of the density", "program": "our DFT code", "known_error": "In our tests on over 100 crystals, our DFT code's and VASP's mean charges of an element differed by 0.01 e in the median, and by about 0.3 e at most, in perchlorates, where our DFT code's match a calculation with all the electrons."}, "notes": ["Sites are numbered by element in the order of the structure's list, and are given only where an element's atoms differ by 0.05 e or more.", "A Bader charge is not an oxidation state: in a salt it's usually smaller, and in an alloy it also counts how the atoms share the space.", "Our own script averages the atoms' charges, and gives any maximum of the density on a bond between two like atoms of a non-metal or metalloid to those atoms.", "The values leave out spin–orbit coupling.", "The remaining notes are on the crystal's structure and ground state.", "The gap in r²SCAN+rVV10 is typically 20 to 30% too narrow, by our tests.", "With spin–orbit coupling a gap in r²SCAN+rVV10 is usually too narrow, so it needn't be nearer the real one than the gap without."], "structure": {"cell": {"a": 11.78, "b": 13.044, "c": 4.134}, "sites": [["N", "4g", 0.1993, 0, 0], ["H", "8p", 0.0841, 0.3344, 0], ["H", "8p", 0.2077, 0.1576, 0], ["Cd", "2a", 0, 0, 0], ["C", "4g", 0.4373, 0, 0], ["C", "8p", 0.1249, 0.4087, 0], ["C", "8p", 0.2422, 0.4122, 0], ["I", "4j", 0, 0.1659, 0.5]], "relaxed_in": "r²SCAN+rVV10", "starting_structure": "a measured one from the Crystallography Open Database"}, "values": {"mean_charges_e": {"N": -1.34, "H": 0.08, "Cd": 1.05, "C": 0.21, "I": -0.57}, "charges_of_unlike_sites_e": {"C1": -0.01, "C2": -0.02, "C3": 0.54}, "mean_basin_volumes_Å3": {"N": 14.5, "H": 6.1, "Cd": 17.1, "C": 11.7, "I": 47.7}}, "ground_state": {"method": "r²SCAN+rVV10", "program": "our DFT code", "energy_above_hull_meV_per_atom": 194, "magnetic_order": "none"}, "notes_on_the_results": {"notes": ["The basins leave out 3% of the cell, where the density is under 0.001 electrons per bohr³."]}, "run_times": {"this_property": ["Our DFT code, r²SCAN+rVV10 single point with Bader charges (23 atoms, 150 k-points): 14 s on 16 vCPUs (AMD EPYC)."]}}